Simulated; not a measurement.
{"formula": "LiRh3", "space_group": "Imm2", "property": "electron–phonon coupling and superconductivity", "method": {"name": "Harmonic phonons and their coupling to the electrons by linear response in r²SCAN, without spin–orbit coupling, and then the isotropic Eliashberg equations, with an assumed μ* of 0.13, the conventional value (arXiv:cond-mat/9604124), which we take at the phonons' root mean square energy", "program": "dft", "known_error": "In our tests on 39 superconductors it gave 0.3 to 5.5 times the measured transition temperature, and typically 1.3 times, on 20 its λ was typically 1.5 times the value inferred from experiment, and a few metals that hardly superconduct, or don't, got transitions of up to 12 K."}, "notes": ["The mesh of phonons stands for a supercell 12 Å wide. The electrons' smearing of 0.4 eV, with which the phonons were calculated, can hide a weak charge-density wave. For the sums over the Fermi surface, the phonons and their coupling were interpolated onto a much denser mesh.", "Our own script gets the gap at 0 K, which is Δ and not 2Δ, from the isotropic transition by Mitrović's fit, the coherence length from that gap, and the penetration depth from λ and the plasma energy, as means over directions for a crystal without defects."], "caution": "Some of these results are doubtful; see the notes after them.", "values": {"electron_phonon_coupling_lambda": 0.41, "lambda_by_the_element_that_moves": {"Li": 0.01, "Rh": 0.4}, "three_lowest_branches_share_of_lambda_percent": 37, "most_strongly_coupled_share_of_the_zone_that_gives_half_of_lambda_percent": 41, "superconducting_temperature_K": 0.43, "superconducting_temperature_at_other_mu_star_K": {"0.10": 0.98, "0.16": 0.14}, "superconducting_temperature_anisotropic_K": 0.54, "superconducting_temperature_by_mcmillans_formula_K": 0.48, "superconducting_temperature_by_allen_and_dynes_formula_K": 0.48, "superconducting_gap_meV": 0.065, "london_penetration_depth_nm": 35, "coherence_length_nm": 1200, "sommerfeld_coefficient_with_phonon_enhancement_mJ_per_K2_per_mol_of_formula_units": 11, "states_of_both_spins_at_fermi_level_per_eV_per_atom": 0.81, "plasma_energy_eV": 6.6, "root_mean_square_fermi_speed_1e6_m_per_s": 0.52, "coupling_weighted_logarithmic_mean_phonon_energy_meV": 19, "coupling_weighted_root_mean_square_phonon_energy_meV": 21, "lambda_times_mean_square_phonon_energy_meV2": 180, "phonon_energy_below_which_half_of_lambda_lies_meV": 20, "highest_phonon_energy_meV": 54}, "structure": {"cell": {"a": 2.653, "b": 8.577, "c": 4.649}, "sites": [["Li", "2a", 0, 0, 0], ["Rh", "2b", 0, 0.5, 0.0105], ["Rh", "4d", 0, 0.2445, 0.3164]], "relaxed_in": "r²SCAN", "starting_structure": "a calculated one from the Materials Project"}, "ground_state": {"method": "r²SCAN", "program": "dft", "energy_above_hull_meV_per_atom": 0, "magnetic_order": "none"}, "notes_on_the_results": {"notes": ["The anisotropic transition temperature is from equations that let the gap vary over the Fermi surface, and follow the density of states away from the Fermi level. At a quarter of that temperature, the middle 90% of the states at the Fermi level have gaps of 0.052 to 0.098 meV, a spread of 61% of their mean. With a transition under 1 K, that spread is unsure, and isn't among the values.", "With an eighth of the points on the mesh for the Fermi surface, λ comes out within 1%, and the transition within 0.1 K. The full mesh's density of states is within 3% of the converged one. The phonons' own mesh wasn't refined. At q = (0, 0.5, 0.5) and q = (0.5, 0, 0.5) in the reciprocal axes of the cell that is given, where a distortion would double the primitive cell, the phonons are merely interpolated, so an instability there could be missed.", "The remaining notes are on the crystal's structure and ground state.", "Learned potentials relaxed some other structures of this formula and put them higher, and DFT didn't calculate them, so one may still be lower."]}, "run_times": {"this_property": ["r²SCAN single point (4 atoms, 192 k-points): 6 s on 4 vCPUs (AMD EPYC).", "r²SCAN relaxation (4 atoms, 768 k-points, 4 steps): 15 s on 4 vCPUs (AMD EPYC).", "r²SCAN relaxation (4 atoms, 4,096 k-points, 4 steps): 15 s on 16 vCPUs (AMD EPYC).", "r²SCAN DFPT electron–phonon coupling with its ground state, Boltzmann resistivity and Eliashberg equations (4 atoms, 972 k-points, 36-point q-mesh, 18,432-point fine k- and q-mesh): 12 min on 60 vCPUs (Intel Xeon).", "Together these used 12 vCPU-hours."]}}